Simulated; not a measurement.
{"formula": "YMgInGe2", "space_group": "P3m1", "property": "band gap", "method": {"name": "HSE06, without phonons or spin–orbit coupling, but for the values that name the coupling", "program": "dft", "known_error": "In our tests HSE06 closed several narrow gaps, of up to 0.3 eV, and an optical one of 0.75 eV. A zero can also be false where the real crystal has a lower symmetry."}, "notes": ["The change that spin–orbit coupling makes to the gap is from HSE06 made self-consistent with it."], "structure": {"cell": {"a": 4.373, "c": 7.048}, "sites": [["Y", "1a", 0, 0, 0], ["Mg", "1b", "1/3", "2/3", 0.3481], ["In", "1c", "2/3", "1/3", 0.6197], ["Ge", "1b", "1/3", "2/3", 0.7635], ["Ge", "1c", "2/3", "1/3", 0.2262]], "relaxed_in": "r²SCAN", "starting_structure": "a guess, made by putting other elements into another crystal's structure, and relaxing or resizing it with learned potentials"}, "values": {"band_gap_eV": 0.0, "band_gap_with_spin_orbit_eV": 0.0}, "ground_state": {"method": "r²SCAN", "program": "dft", "energy_above_hull_meV_per_atom": 0, "band_gap_eV": 0.0, "magnetic_order": "none"}, "notes_on_the_results": {"notes": ["The valence and conduction bands overlap, by at least 0.23 eV.", "With the coupling, the valence and conduction bands overlap, by at least 0.32 eV."]}, "run_times": {"this_property": ["HSE06 single point with band energies (5 atoms, 144 k-points, bands at 2 k-points): 21 s on 16 vCPUs (AMD EPYC).", "r²SCAN+SOC single point with band energies (5 atoms, 288 k-points, with a search for the band edges over many further k-points): 10 s on 16 vCPUs (AMD EPYC).", "HSE06+SOC single point with band energies (5 atoms, 144 k-points, bands at 1 k-point): 1.7 min on 16 vCPUs (AMD EPYC).", "Together these used 36 vCPU-minutes."]}}